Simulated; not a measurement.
{"step": "Ni(tmeda)Cl2* + H* → Ni(tmeda)Cl* + HCl*", "abbreviations": {"tmeda": "tetramethylethylenediamine, C6H16N2"}, "face": "Ni₂Al₃(10-11)", "about": "Part of a network of reactions for the thermal atomic layer deposition of Ni2Al3 on itself. The slab was cut from the crystal at rev-vdW-DF2's lattice (a = 4.023, c = 4.895 Å), and is 8.5 Å thick, with its lowest 56% of atoms held and Al outermost. In rev-vdW-DF2 it had the lowest surface energy of 27 endings of 9 low-index faces that aren't polar, each in its smallest cell, at chemical potentials midway between those of the film's equilibria with its two neighbouring solids. In rev-vdW-DF2's tests of this slab with Cl, CO and an adatom, a finer k-mesh than the energies' moved an energy of adsorption by up to 0.01 eV (0.9%), a wider cell (where the site was the same) by 0.01 eV (0.9%), and more held layers by 0.04 eV (2.9%), where the percentages are of those energies' mean size.", "method": "Plane-wave PAW DFT in our DFT code. rev-vdW-DF2 made the structures and vibrations, from starts that learned potentials proposed, and r²SCAN+rVV10, optB88-vdW and RPBE are single points on those structures. optB88-vdW is close kin to rev-vdW-DF2, so their agreement shows little, and RPBE has no dispersion, so it binds large fragments too weakly. A star marks what is adsorbed. Each fragment is alone in its cell on a clean face, where a film that grows is crowded and rough. Energies are electronic, with no zero-point energy unless they say so. The slab is Al96Ni48, with its lowest 80 atoms held, in a cell of 1.93 nm² by 27.5 Å, with a dipole correction. Its k-mesh is 2×2 shifted for structures and 3×3 for energies, which are extrapolated from a Gaussian smearing of 0.2 eV. Each energy had a search for lower electronic states. rev-vdW-DF2's also tested for a magnet, and the other methods have spin only where it found one. Wavenumbers are with the slab held still, so by the reduced mass the stretch of a bond to one of its atoms is too low, by up to about half where that atom is much the lighter. Reactants and products are each at their lowest found, and apart, from runs that aren't among those timed here. For a metal complex that any cycle doses, a whole silane, H2, O2, O3 and N2O, that is only among the forms in which it lands from the gas. Atoms count as bonded within 1.22 times the sum of their covalent radii plus 0.1 Å, and hollows of different stacking aren't told apart.", "search": "The learned potential PET-MAD began 36 scans and 80 guesses with the bonds half made, and refined the lowest. Another learned potential climbed from 32 copies of the lowest tops. DFT tried 1 of the lowest paths, and a lower one may exist. Moves between sites and conformers are taken to be faster than the step. One calculator jumped between all these structures, which is the likely cause of any warning on its trajectory's energy.", "known_errors": ["Against 15 barriers of small molecules on Ru, Rh, Ir and NiAl, derived from measurements (three are those of functionals that match molecular beams, one of them RPBE), the mean absolute error was 0.41 eV (46% of the mean size) in rev-vdW-DF2, 0.50 (55%) in r²SCAN+rVV10, 0.35 (39%) in optB88-vdW and 0.16 (18%) in RPBE. On average rev-vdW-DF2 put the 7 from the gas 0.56 eV (77%) too low, the 5 splittings on the surface 0.29 eV (31%) too low and the 3 recombinations 0.28 eV (22%) too high. In rev-vdW-DF2, 29 differences between them of over 0.2 eV (0.87 on average) were 58% off, and 86% had the right sign. So rev-vdW-DF2 missed our pass mark (0.2 eV and 25%, with differences under 50% off and 85% right in sign). RPBE met it. Trends between faces are barely tested. No measured case had a halogen, a precursor or a large ligand, or was on Mo or a silicide.", "In all 26 whole reactions that were checked against tabulated enthalpies (of metal halides, carbonyls and RuO₄), all four methods put the way from the gaseous precursor to the film too far uphill, by a mean 1.6 to 1.9 eV a molecule (47% to 57% of the mean size). Their spread doesn't show this error, and how it's shared among the steps is unknown.", "A random 162 steps were searched again on PET-MAD alone, about three times as hard and from another seed. In rev-vdW-DF2 its top was over 0.1 eV lower (about 14% of a typical barrier) in 24, and that much higher in 11. Only 10 of the lower ones were converged saddles that lead to the products, and those were at most 0.5 eV lower.", "As a test of the program alone, VASP made r²SCAN+rVV10 single points on the same structures for 1099 steps of smaller fragments without spin. Its barriers differed from our DFT code's by a mean 0.004 eV (0.6% of their mean size), and by at most 0.03."], "outcome": "On the lowest proposed path DFT couldn't converge this step's saddle, so the barrier is only an estimate, which may be too high or too low. The top is no stationary point: DFT relaxed it with its reacting coordinates held where PET-MAD's path was highest, and with springs on any other bond within the adsorbate that was about to part. ", "reaction_energy_eV": {"rev-vdW-DF2": 1.61, "r²SCAN+rVV10": 1.75, "optB88-vdW": 1.73, "RPBE": 1.31, "range": "0.44 eV, 27% of their mean size (0.14 eV without RPBE)", "signs": "agree"}, "in_rev-vdW-DF2": {"apart": {"Ni(tmeda)Cl2*": "Ni to 4 Al; N to 1 Al; Cl to 1 Al (×2)", "H*": "H to 1 Al", "Ni(tmeda)Cl*": "Ni to 4 Al; N to 1 Al; Cl to 1 Al", "HCl*": "no bond to the slab"}, "at_the_top": {"bonds_to_the_slab_Å": {"Ni1–Al(s)": [2.43, 2.48, 2.52, 2.52], "Cl27–Al(s)": [2.28]}, "own_bonds_Å": {"C2–N6": 1.46, "N6–C7": 1.45, "N6–C11": 1.46, "C11–C14": 1.53, "Ni1–N17": 2.17, "C14–N17": 1.51, "N17–C18": 1.48, "N17–C22": 1.49, "Ni1–Cl26": 2.59, "Ni1–Cl27": 2.52, "Cl26–H28": 1.31}, "bader_charge_e": -1.89, "bader_charges_e": {"Ni1": -1.03, "C2": 0.33, "N6": -0.95, "C7": 0.33, "C11": 0.34, "C14": 0.29, "N17": -0.91, "C18": 0.29, "C22": 0.28, "Cl26": -0.33, "Cl27": -0.78}, "work_function_eV": {"clean": 3.88, "with_it": 3.3}, "largest_move_of_a_slab_atom_Å": 0.25, "wavenumbers_cm-1": "150i 22 42 48 53 56 74 78 91 101 129 139 146 152 177 195 203 235 245 255 262 290 327 332 335 352 373 422 432 462 480 548 748 780 893 933 971 1004 1020 1029 1065 1077 1084 1112 1135 1150 1191 1209 1248 1280 1309 1356 1366 1381 1387 1408 1415 1420 1423 1426 1430 1437 1443 1444 1447 1454 1458 2448 2805 2817 2832 2875 2880 2892 2932 2956 2975 2979 2986 2990 3008 3014 3023 3058", "structure_Å": "Ni1 0.00 0.00 1.66; C2 0.04 3.68 4.61; H3 0.82 3.00 5.00; H4 -0.37 4.26 5.47; H5 0.52 4.39 3.92; N6 -1.00 2.93 3.92; C7 -2.03 3.83 3.43; H8 -1.57 4.58 2.76; H9 -2.78 3.28 2.86; H10 -2.55 4.39 4.25; C11 -1.55 1.87 4.77; H12 -1.47 2.16 5.85; H13 -2.63 1.79 4.58; C14 -0.91 0.49 4.66; H15 -1.30 -0.09 5.53; H16 0.18 0.54 4.77; N17 -1.21 -0.33 3.44; C18 -2.65 -0.24 3.13; H19 -2.90 -0.98 2.35; H20 -3.27 -0.45 4.02; H21 -2.91 0.76 2.74; C22 -0.97 -1.75 3.83; H23 -1.10 -2.40 2.95; H24 -1.68 -2.04 4.62; H25 0.06 -1.86 4.20; Cl26 1.74 1.51 2.85; Cl27 1.88 -1.52 2.37; H28 1.59 2.71 2.36; Al(s) -1.00 -1.56 0.01; Al(s) 1.06 1.49 -0.07; Al(s) -1.55 1.06 0.11; Al(s) 1.67 -1.12 0.14"}}, "notes": ["Whatever has over nine atoms other than H is in a wider cell than the rest. Each energy is taken against its own cell's clean slab."], "run_times": ["a search for a fragment's poses with the learned potential PET-MAD (171 atoms): 2,058 s on 16 vCPUs (Intel Xeon).", "a search for a step's saddles with the learned potential PET-MAD (172 atoms): 7,275 s on 16 vCPUs (Intel Xeon).", "rev-vdW-DF2 search for a saddle and its ends in our DFT code, with the learned potential PET-MAD choosing the steps (172 atoms): 2,521 s on 16 vCPUs (AMD EPYC).", "rev-vdW-DF2 relaxation of a slab in our DFT code (144 atoms): 128 s on 16 vCPUs (Intel Xeon).", "rev-vdW-DF2 single point on a slab in our DFT code, with a search for lower electronic states, 2 runs (144 atoms): 99 to 707 s each on 16 vCPUs (AMD EPYC, Intel Xeon).", "r²SCAN+rVV10 single point on a slab in our DFT code, with a search for lower electronic states, 2 runs (144 to 172 atoms): 380 to 494 s each on 16 vCPUs (AMD EPYC, Intel Xeon).", "optB88-vdW single point on a slab in our DFT code, with a search for lower electronic states, 2 runs (144 to 172 atoms): 102 to 267 s each on 16 vCPUs (AMD EPYC, Intel Xeon).", "RPBE single point on a slab in our DFT code, with a search for lower electronic states, 2 runs (144 to 172 atoms): 76 to 109 s each on 16 vCPUs (AMD EPYC, Intel Xeon).", "searches for saddles and their ends with a learned potential, and not DFT (172 atoms): 59 s on one shared H100.", "a run of our DFT code that needed more memory (172 atoms): 338 s on 16 vCPUs (Intel Xeon).", "rev-vdW-DF2 single point on a slab in our DFT code, with a search for lower electronic states (172 atoms): 720 s on 32 vCPUs (Intel Xeon).", "rev-vdW-DF2 force constants of an adsorbate by finite differences in our DFT code, 5 runs (172 atoms): 1,095 to 3,039 s each on 16 vCPUs (AMD EPYC, Intel Xeon)."]}